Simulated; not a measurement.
{"formula": "Ag2AlBSe4", "space_group": "I-4", "property": "point defect", "of": {"defect": "Al vacancy"}, "method": {"name": "r²SCAN supercell at one k-point, searched from several starting structures in PBEsol, corrected for its size, and set against HSE06's band edges", "program": "VASP 6.6.1, with our DFT code for the band edges and the permittivity, and pydefect 0.10.1 for the correction"}, "notes": ["Charges from +3 to −3 were calculated, in a supercell of 48 atoms whose images lie 10.6 Å apart. There, at one mean-value k-point, away from Γ, VASP relaxed 33 defect structures with PBEsol, and then, with r²SCAN, the best at each charge that the defect held. A relaxation stops, often at its first step in the second functional, once it is predicted to gain under 4 meV more in the first or 8 meV in the second, and that gain is counted. One that runs out of steps may have up to 50 meV left. The size correction (after Kumagai and Oba) uses a static permittivity of 8.7 to 9.8 by axis.", "At a charge of −1 or above, the vacancy's holes can bond the anions around it in many ways. So further starting structures brought those anions together, or moved one towards the empty site. The most promising new structures, if any, were also relaxed in r²SCAN, and count where it finds them clearly lower. A still lower one isn't ruled out.", "The remaining notes are on the crystal's structure and ground state.", "r²SCAN puts Cu's and Ag's filled d levels too high, so such a compound's gap is typically 0.6 to 1.1 eV too narrow, and can close."], "caution": "Some of these results are doubtful; see the notes after them.", "values": {"host_band_gap_eV": 2.36, "stable_charges": [2, 1, -2, -3], "further_charges_may_be_stable": true, "transition_levels": [{"charges": "+2/+1", "above_valence_band_eV": 0.4, "below_conduction_band_eV": 1.97}, {"charges": "+1/-2", "above_valence_band_eV": null, "below_conduction_band_eV": null}, {"charges": "-2/-3", "above_valence_band_eV": null, "below_conduction_band_eV": null}], "formation_energy_with_fermi_level_at_valence_band_top_eV": {"+3": 1.15, "+2": 1.01, "+1": 1.41, "-2": null, "-3": 4.7}, "formation_energy_with_fermi_level_in_mid_gap_eV": null, "growth_for_these_energies": {"favours_the_defect": "most", "chemical_potentials_from_elements_at_0_K_eV": {"Al": -2.59}, "in_equilibrium_with": ["the phases into which the crystal would decompose, in its place", "solid BSe from our own calculations", "solid BSe₂ from the Materials Project", "solid Ag₉AlSe₆ from the Materials Project", "solid AgAlSe₂ from the Materials Project"]}, "unpaired_electrons": {"+2": 1, "+1": 0, "-2": 1, "-3": 0}}, "structure": {"cell": {"a": 5.87, "c": 10.145}, "sites": [["Ag", "2a", 0, 0, 0], ["Ag", "2c", 0, 0.5, 0.25], ["Al", "2b", 0, 0, 0.5], ["B", "2d", 0, 0.5, 0.75], ["Se", "8g", 0.191, 0.2773, 0.635]], "relaxed_in": "r²SCAN", "starting_structure": "a calculated one from the Alexandria database"}, "ground_state": {"method": "r²SCAN", "program": "our DFT code", "energy_above_hull_meV_per_atom": 37, "magnetic_order": "none"}, "notes_on_the_results": {"notes": ["Aligned by the mean electrostatic potential, HSE06's valence-band top lies 0.41 eV below r²SCAN's, and its conduction-band bottom 0.17 eV above r²SCAN's, whose gap is 1.78 eV with the supercell's settings. Unless it is said below, a deep level stays put while those edges move, so its depth changes by that edge's shift.", "It isn't clear whether one of its orbitals shifts with a band edge from r²SCAN to HSE06, which leaves its formation energy and its level (−2/−3) unsettled.", "At a charge of −3, its 4 nearest Se (at first 2.40 Å away) move about 0.15 Å inwards. At a charge of −2, with one unpaired electron and 56% of the atoms' spin on five Se and one Ag, its 4 nearest Se (at first 2.40 Å away) move about 0.1 Å inwards. At a charge of +1, one Se atom nearby moves 3.1 Å, into the empty site, and then has 3 Se at 2.41 to 2.75 Å. At a charge of +2, with one unpaired electron and 60% of the atoms' spin on two Se, one Se atom nearby moves 2.6 Å, into the empty site, and then has 3 Se at 2.38 to 2.87 Å.", "These energies put the crystal 37 meV per atom above its competing phases of other formulas, so it is taken as level with them, which narrows the chemical potentials' range or fixes them.", "At a charge of −3 the defect can capture a hole from the valence-band top, which frees 1.50 eV. Its luminescence isn't settled, since its level (−2/−3) turns on whether one of its orbitals moves with a band edge, which is in doubt, so these numbers are only for information. The atoms then move, by 2.6 amu^½ Å in mass-weighted distance, and give 0.10 eV to phonons, so the emission peaks at 1.40 eV. Of that relaxation, 0.05 eV is the correction for the cell's size, mostly for the ions' polarisation beyond it. The motion and its forces are only those within the cell. They relax too little within the cell for the phonons' energy to be told from noise, but by a classical estimate the band is 0.17 eV wide at half its height at 300 K. As it came, that energy is 29 meV, for a Huang–Rhys factor of 3.5, which is only for information. The two states' parabolas cross 4.9 eV up, which is the classical barrier to capture without light. Any error in HSE06's gap passes into these energies.", "These further numbers aren't settled. At a charge of −2 the search for a trapped hole found one that is bound by 1.41 eV, but only 19% of it lies on its leading atom. The distortion that traps the hole costs 0.12 eV, so that its light would peak at 0.83 eV.", "These numbers aren't settled, and are only for information. With the Fermi level at the valence-band top, the formation energy came out at 2.71 eV at a charge of 0, 2.96 eV at −1 and 3.20 eV at −2. Counted from the valence-band top, the runs put the level (+1/−2) at 0.60 eV and the level (−2/−3) at 1.50 eV. In mid-gap the formation energy came out at 0.84 eV.", "With the Fermi level less than 0.80 eV below the conduction-band bottom its energy is below zero, so it would form until it had pushed the Fermi level back.", "At a charge of +3, where it isn't stable, the last carriers may be the band's own, which only so small a cell holds near the defect. The size correction reaches 2.3 eV, so the energy at a charge of −3 is less sure. The level (+2/+1) lies inside r²SCAN's own valence band, and would leave the gap if it moved with that edge to HSE06's. At a charge of +1 and +2 it has in effect become Se on Al's site beside a vacancy of Se. No barrier to that change was calculated, so a plain vacancy may persist, with other levels. Only the nearest neighbours are listed, so longer bonds may be left out."], "on_the_method": {"known_error": "This sort of defect wasn't checked systematically, but donors' levels deeper than 0.1 eV were 0.4 eV from measured ones on average, and anion vacancies' 0.6 eV; formation energies were 0.5 eV off for Schottky and Frenkel pairs, nearly all in halides, and a like calculation of neutral oxygen vacancies was 0.8 eV off."}}, "run_times": {"this_property": ["Our DFT code, r²SCAN single point (8 atoms, 4×4×4 k-mesh): 5 s on 4 vCPUs (AMD EPYC 9R45).", "Our DFT code, HSE06 single point with band energies (8 atoms, 4×4×4 k-mesh, bands at 1 k-point): 47 s on 16 vCPUs (AMD EPYC).", "Our DFT code, r²SCAN single point with band energies (8 atoms, 5×5×5 k-mesh, bands at 4 k-points): 10 s on 4 vCPUs (AMD EPYC).", "Our DFT code, r²SCAN DFPT Γ-point phonons, permittivity and Born charges with their ground state (8 atoms, 5×5×5 k-mesh, further k-points of its own for the field's response): 48 s on 16 vCPUs (AMD EPYC).", "pydefect, finite-size charge corrections, 48 runs: 2 to 4 s each on 4 vCPUs (AMD EPYC), summing to 2.1 min.", "Its runs, timed or not, include those on the perfect crystal, and any on an element, but not those behind its hull of competing phases."]}}